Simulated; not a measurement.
{"material": "amorphous SiO₂/largely crystalline HfO₂ with an oxide layer of 50% Po and 50% Ti", "family": "dipole layers between amorphous silica and largely crystalline hafnia", "design": {"dopant": "Po", "codopant": "Ti", "share": 50}, "added_cations_1e14_per_cm2": {"Po": 3.63, "Ti": 3.63}, "method": "Learned potentials made this structure. NEP89 quenched the two films, and PET-MAD relaxed them, and then, with every mass set to 25 u, melted the middle of the stack at 5000 K, held it at 3200 K for 4.5 ps, cooled it to 1400 K in 9 ps and then to 100 K, and relaxed it. r²SCAN at 500 eV (PAW, Γ point, dipole correction) then relaxed it for up to 12 steps, towards 0.12 eV/Å. Atoms tagged 0 stayed where the potentials put them, and those tagged 2 moved as one body. The undoped stacks' and crystalline oxides' values were calculated beforehand in the DFT code, with the same PAW files. A threshold shift is the vacuum step of a blank, which is the same stack with a layer of HfO₂, less this stack's.", "check_against_measurements": "This method missed its check: for six elements, differences between mean shifts were 0.32 V off, where 0.25 was allowed and predicting no change gives 0.44. That supports a large change's direction, and not its size. The other quantities are unchecked. No measured shift was compared for Po. Measured with Ti alone, in other stacks: about +0.25 V for 1 nm of its oxide (Maeng et al., Applied Physics Letters 96, 082905, 2010).", "limits": "There is no silicon channel, gate metal or fixed charge, and the layer was put at the interface by hand. The potentials have no explicit long-range electrostatics. PET-MAD's energies favour large dipoles more than r²SCAN's do, so it probably exaggerates differences between layers. The slab's free faces can set its gap. The melt's height is fixed by an assumed volume for each oxide, which the added thickness mostly repeats.", "note": "This is one small glass. Its step scatters from glass to glass by 0.6 to 1.2 V, depending on the layer, so only the mean of many is a prediction. A state's shares are as the DFT code divides it among the atoms, and another division would give other shares.", "zero_of_the_shifts": "The blank only adds HfO₂ to HfO₂, which should shift nothing, yet its vacuum step lies 0.26 ± 0.05 V from that of the stack with no layer, for an unknown cause. So the zero of these shifts is unsure by about that much, and those from the blank were mostly more negative than the measured ones.", "threshold_shift_of_all_cells_V": {"mean": -0.823, "standard_error": 0.069, "cells": 125, "mean_from_the_stack_with_no_layer": -0.55}, "r2SCAN": {"vacuum_step_hafnia_less_silica_eV": -0.636, "slab_gap_eV": 2.87, "highest_filled_state_shares": {"O": 0.95, "Si": 0.0, "Hf": 0.05, "Po": 0.0, "Ti": 0.0}, "lowest_empty_state_shares": {"O": 0.32, "Si": 0.01, "Hf": 0.02, "Po": 0.25, "Ti": 0.4}, "threshold_shift_V": -0.889, "largest_force_left_eV_per_angstrom": 0.146, "dopants": {"Po": {"effective_coordination_number": 3.39, "oxygen_bond_angstrom": 2.051, "share_of_its_oxygens_on_Si": 0.21, "share_of_its_oxygens_on_Hf": 0.5}, "Ti": {"effective_coordination_number": 4.3, "oxygen_bond_angstrom": 1.873, "share_of_its_oxygens_on_Si": 0.22, "share_of_its_oxygens_on_Hf": 0.56}}, "Si_O_Si_bridges": 41, "oxygens_on_one_Si": 14, "O_O_bonds": 0}, "structure_from_the_learned_potentials": {"cell_angstrom": [10.5, 10.5, 29.0], "elements": "O Si Si O O O Si O O O O Si O Si Si O Si Si O O O Si Si O O O O O O O O O Si O O O Si Si O O O Si O O O O Si O Si O Si O O O O Si O O Si Si O O Si Si O O Si O Si O O O Hf O O Hf O O Hf O O O Hf Hf Hf O O Hf O O Hf O O Hf O O O Hf O O O O O O Hf Hf O O O O O O O O O O O Hf Hf O O O O O O Hf Hf O O Hf O O Hf Hf Hf O O O O Hf O Hf Hf Hf Po O Po O O O O Po O Po Ti O O Ti O O O Ti O Ti O O O O", "tags": "110111100111101011111011101101111001010000000011000001100111110010010000122122112221122122111222111111122111211212221221112122122211222221111221111111111111111111111111", "positions_angstrom": [[1.215, 2.349, 9.494], [1.683, 8.055, 9.318], [0.545, 3.571, 8.692], [1.365, 0.655, 11.62], [0.134, 4.702, 9.742], [8.084, 3.494, 12.007], [4.315, 1.834, 11.351], [4.433, 6.752, 5.105], [5.133, 9.379, 5.601], [8.25, 9.16, 10.059], [4.849, 5.515, 9.32], [10.058, 6.056, 10.378], [7.401, 10.234, 15.342], [8.955, 9.348, 6.742], [6.96, 8.978, 11.073], [5.259, 4.156, 5.161], [7.84, 2.891, 19.202], [8.094, 9.175, 16.41], [1.56, 9.7, 16.069], [4.629, 1.561, 9.781], [5.937, 5.046, 12.37], [8.358, 6.497, 7.996], [2.472, 9.969, 11.72], [5.744, 2.421, 11.882], [7.595, 4.805, 15.534], [4.256, 7.725, 7.543], [8.727, 6.435, 9.562], [9.82, 5.551, 11.931], [6.817, 6.023, 7.919], [3.901, 0.312, 11.956], [1.284, 6.711, 15.569], [7.422, 9.877, 12.368], [5.786, 0.52, 9.282], [9.848, 2.943, 7.718], [9.446, 10.3, 7.956], [3.594, 6.741, 12.804], [4.066, 5.213, 5.539], [0.478, 1.712, 10.806], [5.896, 3.523, 7.572], [5.955, 1.586, 5.646], [10.474, 4.151, 5.429], [6.244, 3.152, 6.026], [1.408, 8.662, 7.779], [2.59, 8.597, 5.538], [10.284, 9.016, 5.816], [8.441, 7.936, 7.316], [6.578, 3.815, 11.55], [9.679, 0.912, 10.335], [6.064, 0.06, 6.26], [7.864, 3.404, 5.839], [1.165, 8.214, 6.246], [2.559, 4.74, 5.092], [1.379, 4.453, 7.595], [7.344, 1.011, 9.257], [2.081, 9.14, 13.045], [1.242, 4.994, 6.043], [0.971, 6.608, 6.075], [2.568, 6.709, 9.175], [9.549, 3.965, 12.436], [8.687, 0.093, 9.385], [5.74, 9.703, 10.234], [6.782, 4.057, 9.945], [9.262, 3.897, 6.504], [3.867, 6.323, 8.332], [2.391, 9.16, 10.291], [5.434, 0.229, 7.76], [4.122, 8.143, 5.944], [0.458, 7.412, 10.23], [6.134, 4.733, 8.633], [9.126, 5.378, 7.145], [7.634, 10.082, 6.103], [3.843, 5.244, 7.138], [3.488, 10.074, 16.896], [5.546, 7.749, 22.092], [5.545, 10.472, 21.898], [8.958, 10.328, 19.731], [9.046, 7.748, 22.09], [7.298, 5.262, 23.853], [9.045, 5.68, 19.694], [5.379, 6.085, 14.877], [9.048, 10.472, 21.899], [0.295, 2.822, 23.903], [9.046, 3.969, 23.48], [3.256, 3.015, 18.013], [8.843, 3.096, 15.666], [3.795, 5.263, 23.853], [9.044, 2.498, 22.09], [8.639, 6.227, 16.559], [3.795, 8.071, 23.905], [7.296, 2.821, 23.908], [0.865, 8.184, 17.509], [7.268, 6.383, 20.36], [6.42, 7.557, 11.594], [9.047, 9.218, 23.482], [0.296, 8.071, 23.904], [0.297, 0.013, 23.855], [3.149, 2.813, 11.865], [2.241, 5.56, 19.797], [2.024, 1.606, 14.396], [6.506, 3.704, 19.53], [1.46, 4.108, 18.548], [3.543, 1.226, 20.245], [7.356, 9.154, 20.094], [0.295, 5.263, 23.853], [2.047, 3.968, 23.479], [5.657, 4.103, 15.66], [3.905, 6.613, 20.288], [5.487, 8.468, 13.947], [7.296, 0.011, 23.855], [0.179, 1.052, 20.224], [8.012, 10.18, 17.692], [9.048, 5.222, 21.895], [1.815, 4.722, 13.593], [2.047, 10.471, 21.898], [5.547, 5.223, 21.897], [5.547, 2.498, 22.092], [7.732, 1.46, 20.011], [5.547, 3.969, 23.48], [7.296, 6.634, 22.379], [7.92, 2.448, 17.608], [2.451, 1.184, 17.851], [7.691, 5.644, 18.083], [2.047, 2.497, 22.09], [5.608, 7.474, 18.471], [3.796, 2.822, 23.906], [3.796, 1.382, 22.381], [5.608, 5.474, 19.427], [7.297, 8.07, 23.907], [2.045, 5.222, 21.896], [2.046, 9.218, 23.481], [9.907, 1.366, 15.667], [5.24, 10.354, 18.114], [0.295, 6.633, 22.379], [5.547, 9.219, 23.482], [0.295, 1.383, 22.38], [2.046, 7.749, 22.088], [3.796, 0.012, 23.856], [6.903, 2.373, 15.262], [9.17, 3.744, 19.512], [1.95, 0.251, 19.701], [4.369, 3.415, 14.298], [7.295, 1.383, 22.381], [3.796, 6.634, 22.379], [6.447, 1.119, 16.862], [1.686, 6.755, 13.529], [2.586, 3.985, 16.32], [5.943, 10.373, 13.755], [2.555, 9.154, 18.554], [9.545, 8.49, 16.154], [10.023, 6.667, 17.97], [0.381, 6.34, 20.323], [0.61, 0.203, 14.538], [10.031, 4.555, 16.499], [5.385, 9.066, 19.789], [5.312, 7.096, 16.544], [7.173, 7.801, 16.337], [0.117, 2.912, 11.812], [5.402, 6.73, 13.01], [5.104, 5.35, 17.284], [3.838, 4.231, 19.485], [4.836, 0.403, 15.671], [1.294, 5.08, 16.921], [3.952, 8.185, 16.363], [2.767, 3.186, 13.661], [10.486, 9.304, 18.898], [5.069, 2.666, 17.148], [9.652, 3.782, 14.002], [2.055, 6.534, 17.99]]}, "structure_after_r2SCAN": {"cell_angstrom": [10.5, 10.5, 29.0], "elements": "O Si Si O O O Si O O O O Si O Si Si O Si Si O O O Si Si O O O O O O O O O Si O O O Si Si O O O Si O O O O Si O Si O Si O O O O Si O O Si Si O O Si Si O O Si O Si O O O Hf O O Hf O O Hf O O O Hf Hf Hf O O Hf O O Hf O O Hf O O O Hf O O O O O O Hf Hf O O O O O O O O O O O Hf Hf O O O O O O Hf Hf O O Hf O O Hf Hf Hf O O O O Hf O Hf Hf Hf Po O Po O O O O Po O Po Ti O O Ti O O O Ti O Ti O O O O", "tags": "110111100111101011111011101101111001010000000011000001100111110010010000122122112221122122111222111111122111211212221221112122122211222221111221111111111111111111111111", "positions_angstrom": [[1.284, 2.395, 9.491], [1.726, 8.101, 9.311], [0.545, 3.571, 8.692], [1.448, 0.726, 11.602], [0.115, 4.724, 9.715], [8.193, 3.614, 12.032], [4.429, 1.932, 11.334], [4.433, 6.752, 5.105], [5.133, 9.379, 5.601], [8.352, 9.25, 10.045], [4.846, 5.505, 9.319], [10.1, 6.112, 10.34], [7.713, 10.654, 15.211], [8.955, 9.348, 6.742], [7.097, 9.14, 11.086], [5.259, 4.156, 5.161], [8.208, 3.466, 19.162], [8.472, 9.661, 16.288], [1.942, 10.062, 16.015], [4.729, 1.669, 9.759], [6.071, 5.183, 12.339], [8.358, 6.497, 7.996], [2.572, 10.054, 11.686], [5.872, 2.498, 11.877], [7.887, 5.188, 15.529], [4.256, 7.725, 7.543], [8.75, 6.479, 9.554], [9.935, 5.651, 11.9], [6.817, 6.023, 7.919], [3.989, 0.416, 11.91], [1.616, 7.039, 15.418], [7.58, 10.103, 12.31], [5.847, 0.592, 9.257], [9.848, 2.943, 7.718], [9.446, 10.3, 7.956], [3.81, 6.969, 12.764], [4.066, 5.213, 5.539], [0.547, 1.775, 10.807], [5.896, 3.523, 7.572], [5.955, 1.586, 5.646], [10.474, 4.151, 5.429], [6.244, 3.152, 6.026], [1.408, 8.662, 7.779], [2.59, 8.597, 5.538], [10.284, 9.016, 5.816], [8.441, 7.936, 7.316], [6.687, 3.915, 11.557], [9.737, 1.011, 10.3], [6.064, 0.06, 6.26], [7.864, 3.404, 5.839], [1.165, 8.214, 6.246], [2.559, 4.74, 5.092], [1.379, 4.453, 7.595], [7.401, 1.087, 9.192], [2.198, 9.231, 13.011], [1.242, 4.994, 6.043], [0.971, 6.608, 6.075], [2.585, 6.734, 9.185], [9.674, 4.081, 12.415], [8.744, 0.178, 9.366], [5.84, 9.811, 10.255], [6.839, 4.099, 9.938], [9.262, 3.897, 6.504], [3.867, 6.323, 8.332], [2.454, 9.216, 10.263], [5.434, 0.229, 7.76], [4.122, 8.143, 5.944], [0.495, 7.47, 10.207], [6.134, 4.733, 8.633], [9.126, 5.378, 7.145], [7.634, 10.082, 6.103], [3.843, 5.244, 7.138], [3.802, 10.541, 16.871], [5.906, 8.412, 21.982], [5.904, 11.135, 21.789], [9.294, 10.914, 19.664], [9.405, 8.411, 21.981], [7.657, 5.926, 23.743], [9.4, 6.278, 19.628], [5.672, 6.394, 14.82], [9.408, 11.135, 21.789], [0.654, 3.485, 23.793], [9.405, 4.633, 23.37], [3.662, 3.372, 18.299], [9.168, 3.498, 15.719], [4.154, 5.926, 23.744], [9.403, 3.161, 21.981], [8.948, 6.597, 16.503], [4.154, 8.734, 23.796], [7.655, 3.484, 23.799], [1.178, 8.691, 17.48], [7.634, 7.035, 20.252], [6.629, 7.711, 11.623], [9.406, 9.882, 23.372], [0.656, 8.734, 23.795], [0.656, 0.676, 23.746], [3.312, 2.953, 11.854], [2.619, 6.152, 19.701], [2.326, 1.869, 14.425], [6.89, 4.277, 19.532], [1.893, 4.572, 18.575], [3.742, 2.051, 19.99], [7.724, 9.74, 20.053], [0.654, 5.926, 23.744], [2.406, 4.632, 23.37], [5.915, 4.465, 15.673], [4.269, 7.289, 20.156], [5.713, 8.725, 13.989], [7.655, 0.675, 23.746], [0.505, 1.666, 20.111], [8.301, 10.633, 17.596], [9.407, 5.886, 21.786], [2.078, 4.911, 13.585], [2.406, 11.134, 21.789], [5.906, 5.886, 21.788], [5.906, 3.161, 21.983], [8.077, 2.04, 19.978], [5.906, 4.632, 23.37], [7.655, 7.297, 22.27], [8.25, 2.92, 17.607], [2.706, 1.614, 17.729], [8.009, 6.08, 18.035], [2.406, 3.16, 21.981], [6.069, 8.036, 18.338], [4.155, 3.485, 23.796], [4.155, 2.046, 22.272], [6.007, 6.044, 19.341], [7.656, 8.734, 23.798], [2.404, 5.886, 21.787], [2.406, 9.882, 23.371], [10.245, 1.765, 15.761], [5.516, 10.876, 18.129], [0.654, 7.296, 22.269], [5.906, 9.882, 23.372], [0.654, 2.046, 22.271], [2.405, 8.412, 21.979], [4.155, 0.676, 23.747], [7.207, 2.79, 15.288], [9.539, 4.333, 19.429], [2.2, 0.771, 19.574], [4.681, 3.692, 14.292], [7.654, 2.046, 22.272], [4.155, 7.297, 22.27], [6.753, 1.547, 16.852], [1.891, 6.955, 13.42], [3.057, 4.378, 16.371], [6.166, 10.612, 13.746], [2.899, 9.623, 18.54], [9.995, 9.205, 15.983], [10.198, 7.351, 17.903], [0.754, 6.978, 20.195], [0.83, 0.553, 14.621], [10.395, 4.995, 16.478], [5.775, 9.523, 19.71], [5.69, 7.572, 16.432], [7.63, 8.236, 16.198], [0.194, 2.967, 11.817], [5.601, 6.899, 12.995], [5.472, 5.87, 17.229], [4.256, 4.866, 19.498], [5.18, 0.816, 15.644], [1.744, 5.43, 16.847], [4.312, 8.633, 16.365], [3.066, 3.416, 13.665], [10.879, 9.939, 18.836], [5.408, 3.099, 17.234], [9.879, 4.016, 13.976], [2.324, 6.998, 17.855]]}, "run_times": ["melt and quench of 2 cells with the learned potential PET-MAD, 64 runs (168 atoms): 2,137 to 4,847 s each on 4 vCPUs (AMD EPYC, Intel Xeon).", "r²SCAN relaxation, 127 runs (168 atoms): 443 to 2,405 s each on 16 vCPUs (AMD EPYC, Intel Xeon).", "HSE06 single point, 4 runs (168 atoms): 873 to 1,854 s each on 16 vCPUs (AMD EPYC, Intel Xeon)."]}